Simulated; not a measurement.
{"formula": "Ba3Ge2Bi3", "space_group": "C2/m", "property": "optical response and colour of a metal", "method": {"name": "r²SCAN+rVV10", "program": "dft", "known_error": "In our tests on 21 metals, its reflectance near 633 nm missed the measured one by 4 percentage points in the median, but by 19 to 28 in copper, TiN and AuAl₂, and in an earlier test by 38 in VN."}, "notes": ["The spectrum is that of independent particles, without local fields or spin–orbit coupling. The free electrons' damping isn't calculated, but taken as 0.1 eV. The transitions between bands are smeared by 0.1 eV, and their lifetimes, which would smooth peaks and dips, are left out.", "A reflectance is a flat surface's at normal incidence, and the colour is that of its mirror reflection in daylight. They and ε are means over polarisations. The film is free-standing and has that mean ε, and the sunlight is AM1.5G. The sphere is far smaller than the wavelength, and a value for a range is a mean over photon energy. The dip is the lowest clear local minimum from 390 to 750 nm, and its place is only rough.", "The lowest plasmon is taken as the first energy at which ε₁ rises through zero with an ε₂ under 2, or under 5 if that zero is sharp. The strongest peak of energy loss can lie far higher. Over 8 eV ε₁ often grazes zero, so the plasmon can be many eV wide, and another zero could have counted. Its energy hasn't been tested against measurement."], "values": {"unscreened_plasma_energy_of_free_electrons_eV": 2.84, "least_unscreened_plasma_energy_over_polarisations_eV": 2.56, "polarisation_of_plasmon_and_onset": "in the direction in which the crystal conducts best", "lowest_plasmon_eV": 11.2, "interband_onset_eV": null, "reflectance_percent": {"450 nm": 45, "550 nm": 41, "633 nm": 43, "650 nm": 44}, "permittivity_at_633_nm": {"ε1": 1.7, "ε2": 14}, "dip_in_reflectance": {"wavelength_nm": 570, "reflectance_percent": 41}, "interband_ε2": {"0.5 eV": 52, "0.75 eV": 24, "1 eV": 18, "1.25 eV": 17, "1.5 eV": 14, "2 eV": 13, "3 eV": 9.7, "5 eV": 7.0}, "colour_CIELAB": {"L*": 71, "a*": 1, "b*": -3, "C*": 3}, "sunlight_absorbed_by_an_opaque_piece_percent": 52, "daylight_through_a_10_nm_film_percent": 35, "width_of_hyperbolic_range_eV": 0.0, "absorption_of_a_small_sphere_in_water_um2_per_um3": {"400 to 700 nm": 17, "700 to 1350 nm": 8.8}, "mean_interband_ε2_from_800_to_2500_nm": 22}, "structure": {"cell": {"a": 22.865, "b": 4.973, "c": 4.945, "beta": 92.28}, "sites": [["Ba", "2a", 0, 0, 0], ["Ba", "4i", 0.1638, 0, 0.4995], ["Ge", "4i", 0.2698, 0, 0.0225], ["Bi", "2d", 0, 0.5, 0.5], ["Bi", "4i", 0.3899, 0, 0.0055]], "relaxed_in": "r²SCAN+rVV10", "starting_structure": "a calculated one from the Alexandria database"}, "ground_state": {"method": "r²SCAN+rVV10", "program": "dft", "energy_above_hull_meV_per_atom": 73, "magnetic_order": "none"}, "notes_on_the_results": {"notes": ["The free electrons' plasma energy is 2.84 eV (3.1 along b, 2.8 at 5° from a and 2.6 nearly perpendicular to the ab plane). The plasmon is given for light polarised in the direction in which the crystal conducts best. That polarisation's ε₁ first rises through zero at 1.49 eV, but with an ε₂ of 8.6 that is too damped to count as a plasmon. The lowest zero that is sharp, or has little loss, is the plasmon at 11.20 eV.", "For light polarised in the direction in which the crystal conducts best, the ε₂ of the transitions between bands is already over 1 at 0.3 eV, the lowest energy that is looked at, so no onset is given. A clear window, in which it stays under 1 just above the plasmon, is looked for only where the plasmon lies under 5 eV.", "At 633 nm, by axis, ε is −2.3 + 22i at 7° from a, 2.0 + 7.8i along b and 5.4 + 11i nearly perpendicular to the ab plane. Depending on the polarisation, the reflectance runs from 34 to 57%, a contrast of 24 points by the unrounded values.", "The absorption of a small sphere of it in water has no strong, clear peak between 0.5 and 5 eV, but rises to 74 μm² per μm³ by 5 eV. The sphere's plasmon needs ε₁ near −3.5 and a small ε₂.", "From 1.85 eV to 4.77 eV, ε₁ is negative for one polarisation and positive for another, and that is the widest of several such stretches. But to count as hyperbolic it has to be larger in size than ε₂ in both, and no such range is 0.05 eV wide. Within that stretch it comes nearest at 2.73 eV, where ε is −6.5 + 15i nearly perpendicular to the bc plane and 4.2 + 9.9i along b."]}, "run_times": {"this_property": ["r²SCAN+rVV10 single point with independent-particle optics (8 atoms, 243 k-points, 142 bands, k·p interpolation between the k-points): 43 s on 16 vCPUs (AMD EPYC)."]}}